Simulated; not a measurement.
{"formula": "MnFeCo2", "space_group": "P4/mmm", "property": "surface energy and work function", "of": {"face": "(1 0 1)", "terminations": ["Co, with Mn at 0.61 Å beneath it as cut", "Fe, with Co at 0.66 Å beneath it as cut"]}, "method": {"name": "r²SCAN on a slab", "program": "dft", "known_error": "In our r²SCAN tests on four faces of Fe and Ni, work functions were 0.25 to 1.0 eV too low, and Fe's mean surface energy matched measurement; other magnets' are untested."}, "notes": ["The slab was started in the crystal's magnetic order, and no other was tried at the face.", "The surface stress is rough: in our test on one face of a metal, it went from 0.8 to 1.9 N/m with the mesh and the thickness.", "The moments are sizes, for each element's outermost atoms, however deep those lie. Each is within a sphere whose radius is about 0.4 of its atom's shortest bond, so a change in that bond at the face changes the value by that alone.", "The cut breaks 22.1 Fe–Co (2.44 Å), 22.1 Mn–Co (2.50 Å), 11.0 Co–Co (2.84 Å), 5.5 Fe–Fe (2.84 Å), 5.5 Mn–Fe (2.85 Å) and 5.5 Mn–Mn (2.84 Å) bonds per nm², for the two new faces together.", "The slab's two sides differ, so its energy and stress are their means, and any pair of numbers is in the order of the terminations.", "The slab is bare and stoichiometric. A learned potential (PET-OMat) chose its cut and starting positions, from which r²SCAN relaxed it, with its middle held. A reconstruction may have been missed, and no other thickness was tried.", "The remaining notes are on the crystal's structure and ground state.", "r²SCAN puts the magnetic metals Cr, Fe and Co too low in energy beside many of their compounds, so one that has been made can seem unstable, most of all where that element is among its competing phases.", "r²SCAN can give a metal moments that are too large, or that the real one lacks, and can choose the wrong order."], "values": {"mean_surface_energy_J_per_m2": 2.62, "work_function_eV": [4.06, 4.26], "mean_tensile_surface_stress_averaged_over_directions_N_per_m": 1.1, "outer_atoms_move_out_from_slab_middle_A": [{"Co": -0.06}, {"Fe": -0.09}], "moment_within_spheres_of_topmost_atoms_μB": [{"Co": 2.09, "Mn": 3.78, "Fe": 2.95}, {"Co": 1.89, "Mn": 3.64, "Fe": 3.16}], "their_moment_within_spheres_in_the_crystal_μB": [{"Co": 1.74, "Mn": 3.25, "Fe": 2.96}, {"Co": 1.74, "Mn": 3.25, "Fe": 2.96}]}, "structure": {"cell": {"a": 2.845, "c": 5.706}, "sites": [["Mn", "1a", 0, 0, 0], ["Fe", "1b", 0, 0, 0.5], ["Co", "2h", 0.5, 0.5, 0.2588]], "relaxed_in": "r²SCAN", "starting_structure": "a guess, made by putting other elements into another crystal's structure, and relaxing or resizing it with learned potentials", "slab": {"atoms": 20, "thickness_A": 12.7, "surface_cell": {"a": 2.84, "b": 6.38, "gamma": 90.0}}}, "ground_state": {"method": "r²SCAN", "program": "dft", "energy_above_hull_meV_per_atom": 19, "magnetic_order": "ferromagnetic"}, "notes_on_the_results": {"notes": ["Another cut of this face gives 2.61 J/m²."]}, "run_times": {"this_property": ["The learned potential PET-OMat, first guess at the structure, which DFT may not use (4 atoms): 8 s on 4 vCPUs (AMD EPYC).", "The learned potential PET-OMat, screening and relaxations of candidate slabs, 3 runs (at most 96 atoms): from 22 s (1 face) to 96 s (14 faces) on 16 vCPUs (AMD EPYC), summing to 2.8 min.", "r²SCAN relaxation in a fixed cell, 4 runs (spin-polarised, cell with vacuum): from 24 s (12 atoms, 169 k-points, 4 steps) to 1.8 min (20 atoms, 78 k-points, 5 steps) on 16 vCPUs (AMD EPYC), summing to 4.8 min.", "r²SCAN single point, 5 runs (spin-polarised): from 28 s (12 atoms, 361 k-points, cell with vacuum) to 2.0 min (40 atoms, 95 k-points, cell with vacuum) on 16 vCPUs (AMD EPYC), summing to 5.4 min.", "r²SCAN single point, 3 runs (4 atoms, spin-polarised): from 30 s (4,332 k-points) to 51 s (4,446 k-points) on 4 vCPUs (AMD EPYC), summing to 2.1 min.", "Together these used 3.6 vCPU-hours.", "These runs were for 4 cuts of its faces together."]}}